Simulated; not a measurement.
{"formula": "Cu3VSe4", "space_group": "P-43m", "property": "spin–orbit splittings at the band edges", "method": {"name": "r²SCAN with spin–orbit coupling", "program": "dft", "known_error": "In our tests on 11 semiconductors with no atom heavier than tellurium, r²SCAN's split-off energies were typically 5% under the measured ones (in Carrier and Wei, arXiv:cond-mat/0403409), while its gaps are usually too narrow, and its spin splittings have had only one test against measurement (Sakano et al., arXiv:1205.3005)."}, "notes": ["The bands, and so the gap, were made self-consistent with spin–orbit coupling, with no atom moved.", "Coordinates of k are in the reciprocal axes of the conventional cell.", "The remaining notes are on the crystal's structure and ground state.", "r²SCAN puts Cu's and Ag's filled d levels too high, so such a compound's gap is typically 0.6 to 1.1 eV too narrow, and can close."], "values": {"r²SCAN_gap_without_the_coupling_eV": 0.99, "r²SCAN_gap_with_the_coupling_eV": 0.97, "valence_top_at": "near k = (0.5, 0.49, 0.49)", "conduction_bottom_at": "X", "valence_split_off_energy_eV": 0.059, "valence_spin_splitting_meV": 0, "conduction_spin_splitting_meV": 0, "conduction_spin_splitting_coefficient_α_eV_Å": "under 0.05"}, "structure": {"cell": {"a": 5.582}, "sites": [["Cu", "3c", 0, 0.5, 0.5], ["V", "1b", 0.5, 0.5, 0.5], ["Se", "4e", 0.2572, 0.2572, 0.2572]], "relaxed_in": "r²SCAN", "starting_structure": "a calculated one from the Materials Project"}, "ground_state": {"method": "r²SCAN", "program": "dft", "energy_above_hull_meV_per_atom": 0, "magnetic_order": "none"}, "notes_on_the_results": {"notes": ["Without the coupling, the valence edge at R is a threefold level. With it, the edge there is fourfold, counting spins, and a twofold level lies 59 meV lower, which is the split-off energy.", "Without the coupling, the conduction edge isn't a threefold level that lies clear of the other bands, so it gets no split-off energy.", "Spins at the valence edge: the band's two branches lie within 1 meV of each other. At R the level is fourfold, or nearly, so no one Rashba coefficient describes it.", "Spins at the conduction edge: the band's two branches lie within 1 meV of each other. Near X they have no splitting that is linear in k, or one with a coefficient under 0.05 eV Å."]}, "run_times": {"this_property": ["r²SCAN+SOC single point with band energies (8 atoms, 5×5×5 k-mesh, with a search for the band edges): 64 s on 16 vCPUs (AMD EPYC)."]}}